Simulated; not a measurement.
{"formula": "RbTiBr3", "space_group": "P-1", "property": "Bader charges", "method": {"name": "r²SCAN+U+rVV10 (U = 1.4 eV on Ti), with Bader's analysis of the density", "program": "our DFT code", "known_error": "In our tests on over 100 crystals, our DFT code's and VASP's mean charges of an element differed by 0.01 e in the median, and by about 0.3 e at most, in perchlorates, where our DFT code's match a calculation with all the electrons."}, "notes": ["A Bader charge is not an oxidation state: in a salt it's usually smaller, and in an alloy it also counts how the atoms share the space.", "Our own script averages the atoms' charges, and gives any maximum of the density on a bond between two like atoms of a non-metal or metalloid to those atoms.", "The remaining notes are on the crystal's structure and ground state.", "In our tests on five chlorides and bromides, the gap in r²SCAN with a U was up to 1.5 eV too narrow.", "r²SCAN+U+rVV10 can choose the wrong magnetic order, or give one to a crystal that really has none.", "With a U, an order of the d orbitals can distort a crystal far more than it really does."], "values": {"mean_charges_e": {"Rb": 0.88, "Ti": 1.44, "Br": -0.77}, "mean_basin_volumes_Å3": {"Rb": 29.7, "Ti": 12.2, "Br": 37.4}}, "structure": {"cell": {"a": 6.451, "b": 7.447, "c": 7.452, "alpha": 60.03, "beta": 84.05, "gamma": 85.25}, "sites": [["Rb", "2i", 0.2453, 0.3397, 0.3326], ["Ti", "1a", 0, 0, 0], ["Ti", "1d", 0.5, 0, 0], ["Br", "2i", 0.222, 0.8349, 0.3359], ["Br", "2i", 0.237, 0.3357, 0.8322], ["Br", "2i", 0.2905, 0.8312, 0.8318]], "relaxed_in": "r²SCAN+U+rVV10 (U = 1.4 eV on Ti)", "starting_structure": "a calculated one from the Materials Project"}, "ground_state": {"method": "r²SCAN+U+rVV10", "program": "our DFT code", "energy_above_hull_meV_per_atom": 0, "magnetic_order": "antiferromagnetic"}, "notes_on_the_results": {"notes": ["The remaining notes are on the crystal's structure and ground state.", "The crystal's relaxation began in space group P6_3/mmc with 10 atoms in the primitive cell, and didn't keep that symmetry."]}, "run_times": {"this_property": ["Our DFT code, r²SCAN+U+rVV10 single point with Bader charges (20 atoms, 72 k-points, spin-polarised): 87 s on 16 vCPUs (AMD EPYC)."]}}